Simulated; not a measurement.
{"formula": "LiNiPO4", "space_group": "Cmcm", "property": "lattice thermal conductivity", "of": {"temperature_K": 300}, "method": {"name": "the phonons' Boltzmann equation with three-phonon, four-phonon and isotope scattering but none by spins, and wave-like tunnelling between branches, on forces from r²SCAN+U", "program": "The DFT code, phono3py 4.13 and FourPhonon 1.3, with our own scripts for the force constants", "known_error": "In our test of r²SCAN near 300 K on 44 crystals that are bonded in three dimensions, it lay typically 13% above single crystals' measured values and 50% above polycrystals', and one in ten was off by a factor of 2. None of those was a metal or a magnet, or held hydrogen."}, "notes": ["The conductivity is a mean over directions, for the perfect lattice as it is at 0 K, whether or not that survives to this temperature.", "The force constants were fitted to the forces in 50 randomly displaced supercells, with Born charges found by perturbation theory with PBEsol+U, on the crystal as relaxed in that, with a U of 6.2 eV on Ni.", "The forces are those of the antiferromagnetic state that was calculated, at 0 K. Heat that the spins carry is left out, and so is their scattering of phonons. That scattering would lower the lattice's part, above all where the spins are disordered. In our test at 300 K, MnF₂, MnO and MnTe, and NiO and Fe₂O₃ with a U, came out at 0.7 to 1.4 times their measured conductivities, but Cr₂O₃ at 3.4 times.", "The strongest bonds set the cubic forces' share, which says little of a loosely held atom.", "The carriers' medians are weighted by the heat that each mode carries, and that of the free path needn't be the product of the other two. These medians follow whichever modes still carry the heat, so more scattering can raise them.", "Branches are counted from the lowest at each wavevector.", "The phonons' mesh has 630 wavevectors, and a listed mode's share of the heat is that of all its equivalent wavevectors together. The modes nearest Γ also stand for the longer waves that the mesh misses, so their shares, and those of the lowest frequencies, depend on the mesh.", "Tunnelling between branches is in the conductivity, and is left out of the shares of the heat and of the medians.", "An element's sites are numbered in the order in which the structure lists them.", "The heat capacity and the diffusivity too are the vibrations' alone.", "Wavevectors q are in the reciprocal axes of the conventional cell.", "The remaining notes are on the crystal's structure and ground state.", "The measured crystal that matches it was made under high pressure, and may be only metastable at normal pressure.", "In our tests on oxides of divalent Mn or Ni, the gap in r²SCAN with a U was mostly too narrow, by up to 1.8 eV.", "r²SCAN+U can choose the wrong magnetic order, or give one to a crystal that really has none."], "structure": {"cell": {"a": 5.376, "b": 8.143, "c": 6.11}, "sites": [["Li", "4c", 0, 0.3295, 0.25], ["Ni", "4a", 0, 0, 0], ["P", "4c", 0, 0.6491, 0.25], ["O", "8f", 0, 0.2462, 0.5443], ["O", "8g", 0.2308, 0.531, 0.25]], "relaxed_in": "r²SCAN+U (U = 2.4 eV on Ni)", "starting_structure": "a measured one from the Crystallography Open Database"}, "values": {"conductivity_W_per_m_K": 9.4, "conductivity_by_axis_W_per_m_K": {"a": 9.2, "b": 9.3, "c": 9.7}, "isotopically_pure_conductivity_W_per_m_K": 9.5, "conductivity_in_100_nm_grains_W_per_m_K": 6.6, "conductivity_by_axis_within_one_100_nm_grain_W_per_m_K": {"a": 6.8, "b": 6.0, "c": 7.1}, "frequency_below_which_heat_is_carried_in_100_nm_grains_cm-1": {"50%": 117, "90%": 245}, "percent_of_heat_by_the_lowest_three_branches_in_100_nm_grains": 72, "lattice_thermal_diffusivity_mm2_per_s": 3.2, "isochoric_heat_capacity_MJ_per_m3_K": 2.9, "heat_carriers": {"median_free_path_nm": 29, "median_speed_km_per_s": 3.9, "median_lifetime_ps": 6.7, "percent_of_heat_capacity_that_carries_half_the_heat": 1.2}, "frequency_below_which_heat_is_carried_cm-1": {"50%": 97, "90%": 205}, "percent_of_heat_by_frequency_cm-1": {"0 to 50": 15, "50 to 100": 35, "100 to 150": 29, "150 to 200": 9, "200 to 250": 4, "250 to 300": 2, "over 300": 4}, "percent_of_heat_by_branch": {"1": 24, "2": 32, "3": 24, "4": 5, "5": 3, "6": 1, "7 to 42": 12}, "modes_that_carry_the_most_heat": [{"branch": 3, "at": "q = (0, 1/5, 0)", "equivalent_wavevectors": 2, "frequency_cm-1": 65, "speed_km_per_s": 7.7, "lifetime_ps": 25, "percent_of_heat": 3.2}, {"branch": 3, "at": "q = (0, 1/5, 1/7)", "equivalent_wavevectors": 4, "frequency_cm-1": 87, "speed_km_per_s": 7.3, "lifetime_ps": 12, "percent_of_heat": 2.3}, {"branch": 2, "at": "q = (0, 1/5, 0)", "equivalent_wavevectors": 2, "frequency_cm-1": 37, "speed_km_per_s": 4.4, "lifetime_ps": 52, "percent_of_heat": 2.2}, {"branch": 3, "at": "q = (1/9, 1/5, 0)", "equivalent_wavevectors": 4, "frequency_cm-1": 79, "speed_km_per_s": 7.0, "lifetime_ps": 13, "percent_of_heat": 2.2}, {"branch": 2, "at": "q = (0, 0, 1/7)", "equivalent_wavevectors": 2, "frequency_cm-1": 34, "speed_km_per_s": 4.4, "lifetime_ps": 53, "percent_of_heat": 2.1}, {"branch": 2, "at": "q = (0, 1/5, 1/7)", "equivalent_wavevectors": 4, "frequency_cm-1": 47, "speed_km_per_s": 4.2, "lifetime_ps": 31, "percent_of_heat": 1.9}, {"branch": 3, "at": "q = (1/9, 1/5, 1/7)", "equivalent_wavevectors": 8, "frequency_cm-1": 96, "speed_km_per_s": 6.8, "lifetime_ps": 6.7, "percent_of_heat": 1.9}, {"branch": 1, "at": "q = (1/9, 1/5, 1/7)", "equivalent_wavevectors": 8, "frequency_cm-1": 53, "speed_km_per_s": 4.0, "lifetime_ps": 19, "percent_of_heat": 1.8}], "heat_capacity_weighted_anharmonic_linewidth_percent_of_frequency": 2.7, "cubic_forces_at_classical_thermal_displacements_percent_of_harmonic": 14, "four_phonon_percent_of_heat_carrying_phonons_scattering": 6, "tunnelling_percent_of_conductivity": 4}, "ground_state": {"method": "r²SCAN+U", "program": "dft", "energy_above_hull_meV_per_atom": 0, "magnetic_order": "antiferromagnetic"}, "notes_on_the_results": {"notes": ["The conductivity would be 7% higher without four-phonon scattering, and unchanged in the relaxation-time approximation.", "Our own correction for the longest sound waves, which phono3py's mesh samples poorly, gives 13% of the conductivity.", "The grains' walls are taken to scatter every phonon. The conductivity in grains includes 0.41 W/(m K) of tunnelling, which was calculated again with the walls' scattering added to the modes' widths. The values by axis within one grain include tunnelling.", "Tunnelling isn't calculated again for the mean values without four-phonon scattering and with one isotope of each element, but is held at 0.41 W/(m K).", "By the fitted force constants, the lowest optical mode at Γ is 146 cm⁻¹, moving the atoms mostly along c, with 58% of its kinetic energy on O (56% on O1), 30% on P and 13% on Li; and the lowest mode of the waves that double the cell, at q = (0, 0, 1/2), is 103 cm⁻¹, moving the atoms mostly along a, with 45% of its kinetic energy on Ni, 32% on O (19% on O2 and 14% on O1) and 15% on P. A mode can be low because its atoms are heavy, so these shares needn't show which atom is held most loosely.", "A separate calculation of its harmonic spectrum, by frozen waves, found no imaginary mode at its own wavevectors."]}, "run_times": {"this_property": ["Drawing of randomly displaced supercells: 3 s on 4 vCPUs (AMD EPYC).", "r²SCAN+U single point, 54 runs (spin-polarised): from 19 s (84 atoms, 2×2×2 k-mesh) to 76 s (140 atoms, 2×2×2 k-mesh) on 16 vCPUs, summing to 33 min.", "PBEsol+U single point, 2 runs (28 atoms, spin-polarised): 18 s (36 k-points) and 54 s (144 k-points) on 4 vCPUs (Intel Xeon).", "PBEsol+U relaxation (28 atoms, 36 k-points, spin-polarised, 6 steps): 22 s on 4 vCPUs (Intel Xeon 6975P-C).", "PBEsol+U single point with band energies, 2 runs (28 atoms, 144 k-points, spin-polarised): 38 s (bands at 15 k-points) and 60 s (bands at 73 k-points) on 4 vCPUs (Intel Xeon 6975P-C).", "PBEsol+U DFPT permittivity and Born charges with their ground state (28 atoms, 36 k-points, 144-point k-mesh for the field's response in a reduced basis, spin-polarised): 78 s on one H100 GPU.", "phono3py and FourPhonon, phonon Boltzmann transport with three-phonon scattering and randomly sampled four-phonon processes, after a fit of force constants to given forces (14 atoms, 630 three-phonon q-points): 6.4 min on 16 vCPUs (AMD EPYC).", "Together these used 11 vCPU-hours and 78 s of an H100."]}}